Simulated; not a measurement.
{"formula": "SrLa2YSe4", "space_group": "P2/m", "property": "electric field gradients and quadrupole couplings", "method": {"name": "r²SCAN+rVV10", "program": "dft", "known_error": "In our tests on 74 crystals, 83 quadrupole couplings of various elements lay typically 10% from the measured ones, and within 25% four times in five, though small ones can be far off."}, "notes": ["The gradients are for atoms at rest. Vzz is the tensor's principal value of largest size. A coupling is the size of eQVzz/h, for the isotope's tabulated quadrupole moment Q (Stone, IAEA, INDC(NDS)-0833, 2021). A site's number counts its element's sites in the structure's order."], "caution": "Some of these results are doubtful; see the notes after them.", "values": {"sites": {"Sr": {"Vzz_1e21_V_per_m2": -0.57, "asymmetry": 0.36, "isotope": "87Sr", "quadrupole_coupling_size_MHz": 4.22, "highest_NQR_line_MHz": 0.696}, "La1": {"Vzz_1e21_V_per_m2": -0.66, "asymmetry": 0.43, "Vzz_axis": "at 43° to its shortest bond (to Se)", "isotope": "139La", "quadrupole_coupling_size_MHz": 3.31, "highest_NQR_line_MHz": 0.695}, "La2": {"Vzz_1e21_V_per_m2": -1.44, "asymmetry": 0.77, "Vzz_axis": "at 55° to its shortest bond (to Se)", "isotope": "139La", "quadrupole_coupling_size_MHz": 7.17, "highest_NQR_line_MHz": 1.44}, "Y": {"Vzz_1e21_V_per_m2": 0.32, "asymmetry": 0.42}, "Se1": {"Vzz_1e21_V_per_m2": -3.92, "asymmetry": 0.13}, "Se2": {"Vzz_1e21_V_per_m2": 3.96, "asymmetry": 0.09}}}, "structure": {"cell": {"a": 7.362, "b": 4.235, "c": 7.407, "beta": 109.2}, "sites": [["Sr", "1a", 0, 0, 0], ["La", "1f", 0, 0.5, 0.5], ["La", "1g", 0.5, 0, 0.5], ["Y", "1e", 0.5, 0.5, 0], ["Se", "2m", 0.2629, 0, 0.7639], ["Se", "2n", 0.2569, 0.5, 0.2429]], "relaxed_in": "r²SCAN+rVV10", "starting_structure": "a calculated one from the Alexandria database"}, "ground_state": {"method": "r²SCAN+rVV10", "program": "dft", "energy_above_hull_meV_per_atom": 44, "magnetic_order": "none"}, "notes_on_the_results": {"notes": ["At La1, a coarser mesh of k-points changes the gradient by 10%.", "At Sr, Y, Se1 and Se2, a coarser mesh of k-points may change the gradient by up to a quarter, or by 0.04 × 10²¹ V/m² where it is small."]}, "run_times": {"this_property": ["r²SCAN+rVV10 single point with electric field gradients, 2 runs (8 atoms): 23 s (864 k-points) and 37 s (1,760 k-points) on 16 vCPUs (AMD EPYC)."]}}